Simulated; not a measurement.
{"formula": "ZnTiAs2O6", "space_group": "Pm", "property": "spin–orbit splittings at the band edges", "method": {"name": "r²SCAN with spin–orbit coupling", "program": "dft", "known_error": "In our tests on 11 semiconductors with no atom heavier than tellurium, r²SCAN's split-off energies were typically 5% under the measured ones (in Carrier and Wei, arXiv:cond-mat/0403409), while its gaps are usually too narrow, and its spin splittings have had only one test against measurement (Sakano et al., arXiv:1205.3005)."}, "notes": ["The bands, and so the gap, were made self-consistent with spin–orbit coupling, with no atom moved.", "Coordinates of k are in the reciprocal axes of the conventional cell.", "The remaining notes are on the crystal's structure and ground state.", "In a wide-gap oxide of Ti, V, Nb, Ta, Mo or W, the gap in r²SCAN is typically 0 to 15% below the measured edge of absorption, by our tests."], "caution": "The crystal's structure or ground state is in some doubt; see the notes after the results.", "structure": {"cell": {"a": 3.911, "b": 5.671, "c": 6.163, "beta": 94.81}, "sites": [["Zn", "1a", 0, 0, 0], ["Ti", "1b", 0.0213, 0.5, 0.4494], ["As", "1a", 0.3913, 0, 0.6072], ["As", "1b", 0.3694, 0.5, 0.086], ["O", "1a", 0.5075, 0, 0.8891], ["O", "1b", 0.5509, 0.5, 0.3792], ["O", "2c", 0.086, 0.2413, 0.6298], ["O", "2c", 0.078, 0.2843, 0.1714]], "relaxed_in": "r²SCAN", "starting_structure": "a calculated one from the Alexandria database"}, "values": {"r²SCAN_gap_without_the_coupling_eV": 3.05, "r²SCAN_gap_with_the_coupling_eV": 3.04, "valence_top_at": "zone-boundary point k = (0, 0.5, 0)", "conduction_bottom_at": "near k = (0.28, 0, −0.47)", "valence_spin_splitting_meV": 0, "valence_spin_splitting_coefficient_α_eV_Å": "under 0.05", "conduction_spin_splitting_meV": 23}, "ground_state": {"method": "r²SCAN", "program": "dft", "energy_above_hull_meV_per_atom": 75, "magnetic_order": "none"}, "notes_on_the_results": {"notes": ["Without the coupling, neither edge is a threefold level that lies clear of the other bands, so no split-off energy is given.", "Spins at the valence edge: the band's two branches lie within 1 meV of each other. Near the zone-boundary point k = (0, 0.5, 0) they have no splitting that is linear in k, or one with a coefficient under 0.05 eV Å. The fit gives about 0.026, which is too small to be resolved here.", "Spins at the conduction edge: the band's two branches lie 23 meV apart, with their spins along [0 1 0]. The edge is a valley away from the k-points at which time reversal makes them meet, so it has no linear coefficient.", "The remaining notes are on the crystal's structure and ground state.", "The crystal's relaxation moved far from the starting structure."]}, "run_times": {"this_property": ["r²SCAN+SOC single point with band energies (10 atoms, 60 k-points, with a search for the band edges over many further k-points): 16 s on 16 vCPUs (AMD EPYC)."]}}